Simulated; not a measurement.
{"series": "A film of tetragonal (P4mm) PbTiO₃ (001), 17 cation planes thick, ending in PbO, at the polar bulk's lattice, between two like electrodes", "what_changes": "both electrodes", "about": "These values are gathered from the members' own records, and the series may have further members that aren't given here. A pair of members is compared in the methods that have both. The methods disagree on it if two put it in opposite orders, each by more than any stated margin, and it's otherwise too close to tell if one is within that margin. Signs are counted likewise. A percentage is null where the mean size is within the margin. Agreement between methods doesn't show that they're right.", "quantities": [{"quantity": "the electron barrier at the top electrode, with the polarisation pointing towards it, with HSE06's band edges, in eV", "methods_and_checks": ["Each is a shorted, periodic stack at 0 K, relaxed in r²SCAN+rVV10 in VASP from one domain, with interfaces that the learned potential PET-MAD proposed. The other methods are single points on that structure. The electrodes are strained onto the film, by amounts and in cells that can differ between members. An alloy is one ordered arrangement. A stack with an electrode of pure Fe, Co or Ni has collinear spin, and any other has no spin, even if it's magnetic. A barrier is the distance from the Fermi level to the film's band edge, extrapolated to its outermost cations along the straight line of the electrostatic potential at its middle's atoms, whose slope is the field. In a polar (001) fluorite that line is fitted with a tail from each face, which falls to 31% a plane, so its field is the one that the middle would have without the faces' distortions. The values with HSE06's edges are r²SCAN+rVV10's, moved by HSE06's shift of the edge in the film's bulk, so for one bulk their changes are r²SCAN+rVV10's own. These ideal interfaces miss our marks against measured ones, which are rough, oxidised and full of defects. Our 52 barriers with HSE06's edges are a mean of 0.6 eV (28%) off, counting three that we couldn't calculate as wholly wrong, and their changes between electrodes 0.47 eV (94%), with 71% of signs right. In GaN the Fermi level always came out too near the valence band, by up to 1.2 eV. In our own tests, HSE06 in the whole stack differed from its edges alone by a mean of 0.15 eV, and by up to 0.7 (25%). An electrode twice as thick moved two stacks' barriers by up to 0.07 eV (3%), and Quantum ESPRESSO matched VASP's PBEsol barriers to a mean of 0.01 eV (under 1%). Faces of nearly the same energy can have very different barriers, and the search can miss a lower one. Between HfO₂, Hf₀.₅Zr₀.₅O₂ and ZrO₂ on one electrode, beyond the usual shift between those films, 30% of the barriers differed by over 0.25 eV (14% of their mean), and the worst by 2.5 eV, which can reverse the change on switching. So such a difference may come from the face that was found, and not from the film or electrode."]}, {"quantity": "the electron barrier at the top electrode, with the polarisation pointing towards it, in eV", "methods_and_checks": ["Each is a shorted, periodic stack at 0 K, relaxed in r²SCAN+rVV10 in VASP from one domain, with interfaces that the learned potential PET-MAD proposed. The other methods are single points on that structure. The electrodes are strained onto the film, by amounts and in cells that can differ between members. An alloy is one ordered arrangement. A stack with an electrode of pure Fe, Co or Ni has collinear spin, and any other has no spin, even if it's magnetic. A barrier is the distance from the Fermi level to the film's band edge, extrapolated to its outermost cations along the straight line of the electrostatic potential at its middle's atoms, whose slope is the field. In a polar (001) fluorite that line is fitted with a tail from each face, which falls to 31% a plane, so its field is the one that the middle would have without the faces' distortions. These ideal interfaces miss our marks against measured ones, which are rough, oxidised and full of defects. Our 52 barriers with HSE06's edges are a mean of 0.6 eV (28%) off, counting three that we couldn't calculate as wholly wrong, and their changes between electrodes 0.47 eV (94%), with 71% of signs right. In GaN the Fermi level always came out too near the valence band, by up to 1.2 eV. In our own tests, HSE06 in the whole stack differed from its edges alone by a mean of 0.15 eV, and by up to 0.7 (25%). An electrode twice as thick moved two stacks' barriers by up to 0.07 eV (3%), and Quantum ESPRESSO matched VASP's PBEsol barriers to a mean of 0.01 eV (under 1%). Faces of nearly the same energy can have very different barriers, and the search can miss a lower one. Between HfO₂, Hf₀.₅Zr₀.₅O₂ and ZrO₂ on one electrode, beyond the usual shift between those films, 30% of the barriers differed by over 0.25 eV (14% of their mean), and the worst by 2.5 eV, which can reverse the change on switching. So such a difference may come from the face that was found, and not from the film or electrode."]}, {"quantity": "the electron barrier at the top electrode, with the polarisation pointing away from it, with HSE06's band edges, in eV", "methods_and_checks": ["Each is a shorted, periodic stack at 0 K, relaxed in r²SCAN+rVV10 in VASP from one domain, with interfaces that the learned potential PET-MAD proposed. The other methods are single points on that structure. The electrodes are strained onto the film, by amounts and in cells that can differ between members. An alloy is one ordered arrangement. A stack with an electrode of pure Fe, Co or Ni has collinear spin, and any other has no spin, even if it's magnetic. A barrier is the distance from the Fermi level to the film's band edge, extrapolated to its outermost cations along the straight line of the electrostatic potential at its middle's atoms, whose slope is the field. In a polar (001) fluorite that line is fitted with a tail from each face, which falls to 31% a plane, so its field is the one that the middle would have without the faces' distortions. The values with HSE06's edges are r²SCAN+rVV10's, moved by HSE06's shift of the edge in the film's bulk, so for one bulk their changes are r²SCAN+rVV10's own. These ideal interfaces miss our marks against measured ones, which are rough, oxidised and full of defects. Our 52 barriers with HSE06's edges are a mean of 0.6 eV (28%) off, counting three that we couldn't calculate as wholly wrong, and their changes between electrodes 0.47 eV (94%), with 71% of signs right. In GaN the Fermi level always came out too near the valence band, by up to 1.2 eV. In our own tests, HSE06 in the whole stack differed from its edges alone by a mean of 0.15 eV, and by up to 0.7 (25%). An electrode twice as thick moved two stacks' barriers by up to 0.07 eV (3%), and Quantum ESPRESSO matched VASP's PBEsol barriers to a mean of 0.01 eV (under 1%). Faces of nearly the same energy can have very different barriers, and the search can miss a lower one. Between HfO₂, Hf₀.₅Zr₀.₅O₂ and ZrO₂ on one electrode, beyond the usual shift between those films, 30% of the barriers differed by over 0.25 eV (14% of their mean), and the worst by 2.5 eV, which can reverse the change on switching. So such a difference may come from the face that was found, and not from the film or electrode."]}, {"quantity": "the electron barrier at the top electrode, with the polarisation pointing away from it, in eV", "methods_and_checks": ["Each is a shorted, periodic stack at 0 K, relaxed in r²SCAN+rVV10 in VASP from one domain, with interfaces that the learned potential PET-MAD proposed. The other methods are single points on that structure. The electrodes are strained onto the film, by amounts and in cells that can differ between members. An alloy is one ordered arrangement. A stack with an electrode of pure Fe, Co or Ni has collinear spin, and any other has no spin, even if it's magnetic. A barrier is the distance from the Fermi level to the film's band edge, extrapolated to its outermost cations along the straight line of the electrostatic potential at its middle's atoms, whose slope is the field. In a polar (001) fluorite that line is fitted with a tail from each face, which falls to 31% a plane, so its field is the one that the middle would have without the faces' distortions. These ideal interfaces miss our marks against measured ones, which are rough, oxidised and full of defects. Our 52 barriers with HSE06's edges are a mean of 0.6 eV (28%) off, counting three that we couldn't calculate as wholly wrong, and their changes between electrodes 0.47 eV (94%), with 71% of signs right. In GaN the Fermi level always came out too near the valence band, by up to 1.2 eV. In our own tests, HSE06 in the whole stack differed from its edges alone by a mean of 0.15 eV, and by up to 0.7 (25%). An electrode twice as thick moved two stacks' barriers by up to 0.07 eV (3%), and Quantum ESPRESSO matched VASP's PBEsol barriers to a mean of 0.01 eV (under 1%). Faces of nearly the same energy can have very different barriers, and the search can miss a lower one. Between HfO₂, Hf₀.₅Zr₀.₅O₂ and ZrO₂ on one electrode, beyond the usual shift between those films, 30% of the barriers differed by over 0.25 eV (14% of their mean), and the worst by 2.5 eV, which can reverse the change on switching. So such a difference may come from the face that was found, and not from the film or electrode."]}, {"quantity": "the upward polarisation in the film's middle, as a share of the bulk's at the same strain, after relaxing from the upward state", "methods_and_checks": ["Each is a shorted, periodic stack at 0 K, relaxed in r²SCAN+rVV10 in VASP from one domain, with interfaces that the learned potential PET-MAD proposed. The other methods are single points on that structure. The electrodes are strained onto the film, by amounts and in cells that can differ between members. An alloy is one ordered arrangement. A stack with an electrode of pure Fe, Co or Ni has collinear spin, and any other has no spin, even if it's magnetic. The barriers' changes on switching also miss our mark. Eight are a mean of 0.7 eV (130%) from measured ones, which is worse than guessing no change. SrRuO₃'s screening length on BaTiO₃ is 2.1 and 3.4 times two measured ones. An electrode twice as thick moved two stacks' changes by 0.05 eV (14 and 10%). Faces of nearly the same energy can have very different barriers, and the search can miss a lower one. Between HfO₂, Hf₀.₅Zr₀.₅O₂ and ZrO₂ on one electrode, beyond the usual shift between those films, 30% of the barriers differed by over 0.25 eV (14% of their mean), and the worst by 2.5 eV, which can reverse the change on switching. So such a difference may come from the face that was found, and not from the film or electrode."], "members": [{"member": "Ag(001)", "note": "Its cell has 15 Å², with an electrode strained by up to 5%. It has doubts on the k-mesh and carriers that may spill into the film in r²SCAN+rVV10.", "r²SCAN+rVV10": 0.69}, {"member": "Al(001)", "note": "Its cell has 15 Å², with an electrode strained by up to 3%. It has doubts on the k-mesh and carriers that may spill into the film in r²SCAN+rVV10.", "r²SCAN+rVV10": 0.96}, {"member": "Au(001)", "note": "Its cell has 15 Å², with an electrode strained by up to 6%. It has doubts on the k-mesh and a band edge that may pin a lower method.", "r²SCAN+rVV10": 0.74}, {"member": "Co-ended CoAl(001)", "note": "Its cell has 15 Å², with an electrode strained by up to 3%. It has doubts on the k-mesh and spin. "}, {"member": "Cr(001)", "note": "Its cell has 15 Å², with an electrode strained by up to 3%. It has doubts on the k-mesh and a barrier that electrons in the film probably pin. ", "r²SCAN+rVV10": 1.02}, {"member": "Cu(001)", "note": "Its cell has 15 Å², with an electrode strained by up to 9%. It has doubts on the k-mesh and carriers that may spill into the film in r²SCAN+rVV10."}, {"member": "Fe(001)", "note": "Its cell has 15 Å², with an electrode strained by up to 4%. It has doubts on a barrier that electrons in the film probably pin. "}, {"member": "Ir(001)", "note": "Its cell has 15 Å², with an electrode strained by up to 1%.", "r²SCAN+rVV10": 1.04}, {"member": "Ir-ended IrAl(001)", "note": "Its cell has 15 Å², with an electrode strained by up to 8%. It has doubts on the k-mesh."}, {"member": "IrO₂-ended SrIrO₃(001)", "note": "Its cell has 15 Å², with an electrode strained by up to 2%. It has doubts on spin and carriers that may spill into the film in r²SCAN+rVV10.", "r²SCAN+rVV10": 0.82}, {"member": "MoO₂-ended SrMoO₃(001)", "note": "Its cell has 15 Å², with an electrode strained by up to 3%. It has doubts on the k-mesh and spin. "}, {"member": "NbO₂-ended SrNbO₃(001)", "note": "Its cell has 15 Å², with an electrode strained by up to 4%. Polarised upwards: Its middle is no longer one crystal: its layers differ, or its cells side by side do, as in domains. So no barrier or polarisation is given. The film is reconstructed at the face that the polarisation points towards, which can move a barrier by several tenths of an eV."}, {"member": "Ni-ended NiAl(001)", "note": "Its cell has 15 Å², with an electrode strained by up to 4%. It has doubts on a band edge that may pin a lower method.", "r²SCAN+rVV10": 0.91}, {"member": "Pd(001)", "note": "Its cell has 15 Å², with an electrode strained by up to 1%.", "r²SCAN+rVV10": 0.89}, {"member": "Pt(001)", "note": "Its cell has 15 Å², with an electrode strained by up to 1%.", "r²SCAN+rVV10": 0.97}, {"member": "Rh(001)", "note": "Its cell has 15 Å², with an electrode strained by up to 2%.", "r²SCAN+rVV10": 0.99}, {"member": "Rh-ended RhAl(001)", "note": "Its cell has 15 Å², with an electrode strained by up to 8%.", "r²SCAN+rVV10": 0.97}, {"member": "Ru-ended RuAl(001)", "note": "Its cell has 15 Å², with an electrode strained by up to 8%. It has doubts on a band edge that may pin a lower method.", "r²SCAN+rVV10": 1.04}, {"member": "RuO₂-ended SrRuO₃(001)", "note": "Its cell has 15 Å², with an electrode strained by up to 1%. It has doubts on the k-mesh, spin and carriers that may spill into the film in r²SCAN+rVV10.", "r²SCAN+rVV10": 0.76}, {"member": "TiN(001)", "note": "Its cell has 15 Å², with an electrode strained by up to 8%. It has doubts on the k-mesh. ", "r²SCAN+rVV10": 1.01}, {"member": "V(001)", "note": "Its cell has 15 Å², with an electrode strained by up to 8%. It has doubts on the k-mesh. ", "r²SCAN+rVV10": 1.04}, {"member": "VN(001)", "note": "Its cell has 15 Å², with an electrode strained by up to 5%. It has doubts on the k-mesh. ", "r²SCAN+rVV10": 1.01}, {"member": "VO₂-ended SrVO₃(001)", "note": "Its cell has 15 Å², with an electrode strained by up to 2%. It has doubts on the k-mesh and spin. ", "r²SCAN+rVV10": 0.77}]}, {"quantity": "the top electrode's electron barrier with the polarisation pointing away from it, less that with it pointing towards it, in eV", "methods_and_checks": ["Each is a shorted, periodic stack at 0 K, relaxed in r²SCAN+rVV10 in VASP from one domain, with interfaces that the learned potential PET-MAD proposed. The other methods are single points on that structure. The electrodes are strained onto the film, by amounts and in cells that can differ between members. An alloy is one ordered arrangement. A stack with an electrode of pure Fe, Co or Ni has collinear spin, and any other has no spin, even if it's magnetic. A barrier is the distance from the Fermi level to the film's band edge, extrapolated to its outermost cations along the straight line of the electrostatic potential at its middle's atoms, whose slope is the field. In a polar (001) fluorite that line is fitted with a tail from each face, which falls to 31% a plane, so its field is the one that the middle would have without the faces' distortions. A cubic electrode on a perovskite starts from one registry in both polarities, and otherwise each polarity has its own lowest interfaces. A change in their bonding can outweigh the imperfect screening, and reverse the sign. The barriers' changes on switching also miss our mark. Eight are a mean of 0.7 eV (130%) from measured ones, which is worse than guessing no change. SrRuO₃'s screening length on BaTiO₃ is 2.1 and 3.4 times two measured ones. An electrode twice as thick moved two stacks' changes by 0.05 eV (14 and 10%). Faces of nearly the same energy can have very different barriers, and the search can miss a lower one. Between HfO₂, Hf₀.₅Zr₀.₅O₂ and ZrO₂ on one electrode, beyond the usual shift between those films, 30% of the barriers differed by over 0.25 eV (14% of their mean), and the worst by 2.5 eV, which can reverse the change on switching. So such a difference may come from the face that was found, and not from the film or electrode."]}, {"quantity": "the top electrode's effective screening length, in Å", "methods_and_checks": ["Each is a shorted, periodic stack at 0 K, relaxed in r²SCAN+rVV10 in VASP from one domain, with interfaces that the learned potential PET-MAD proposed. The other methods are single points on that structure. The electrodes are strained onto the film, by amounts and in cells that can differ between members. An alloy is one ordered arrangement. A stack with an electrode of pure Fe, Co or Ni has collinear spin, and any other has no spin, even if it's magnetic. A barrier is the distance from the Fermi level to the film's band edge, extrapolated to its outermost cations along the straight line of the electrostatic potential at its middle's atoms, whose slope is the field. In a polar (001) fluorite that line is fitted with a tail from each face, which falls to 31% a plane, so its field is the one that the middle would have without the faces' distortions. The effective screening length is ε₀ times the barrier's change on switching, over the displacement field's. A cubic electrode on a perovskite starts from one registry in both polarities, and otherwise each polarity has its own lowest interfaces. A change in their bonding can outweigh the imperfect screening, and reverse the sign. The barriers' changes on switching also miss our mark. Eight are a mean of 0.7 eV (130%) from measured ones, which is worse than guessing no change. SrRuO₃'s screening length on BaTiO₃ is 2.1 and 3.4 times two measured ones. An electrode twice as thick moved two stacks' changes by 0.05 eV (14 and 10%). Faces of nearly the same energy can have very different barriers, and the search can miss a lower one. Between HfO₂, Hf₀.₅Zr₀.₅O₂ and ZrO₂ on one electrode, beyond the usual shift between those films, 30% of the barriers differed by over 0.25 eV (14% of their mean), and the worst by 2.5 eV, which can reverse the change on switching. So such a difference may come from the face that was found, and not from the film or electrode."]}, {"quantity": "the field along the polarisation, in MV/cm", "methods_and_checks": ["Each is a shorted, periodic stack at 0 K, relaxed in r²SCAN+rVV10 in VASP from one domain, with interfaces that the learned potential PET-MAD proposed. The other methods are single points on that structure. The electrodes are strained onto the film, by amounts and in cells that can differ between members. An alloy is one ordered arrangement. A stack with an electrode of pure Fe, Co or Ni has collinear spin, and any other has no spin, even if it's magnetic. A barrier is the distance from the Fermi level to the film's band edge, extrapolated to its outermost cations along the straight line of the electrostatic potential at its middle's atoms, whose slope is the field. In a polar (001) fluorite that line is fitted with a tail from each face, which falls to 31% a plane, so its field is the one that the middle would have without the faces' distortions. A cubic electrode on a perovskite starts from one registry in both polarities, and otherwise each polarity has its own lowest interfaces. A change in their bonding can outweigh the imperfect screening, and reverse the sign. The barriers' changes on switching also miss our mark. Eight are a mean of 0.7 eV (130%) from measured ones, which is worse than guessing no change. SrRuO₃'s screening length on BaTiO₃ is 2.1 and 3.4 times two measured ones. An electrode twice as thick moved two stacks' changes by 0.05 eV (14 and 10%). Faces of nearly the same energy can have very different barriers, and the search can miss a lower one. Between HfO₂, Hf₀.₅Zr₀.₅O₂ and ZrO₂ on one electrode, beyond the usual shift between those films, 30% of the barriers differed by over 0.25 eV (14% of their mean), and the worst by 2.5 eV, which can reverse the change on switching. So such a difference may come from the face that was found, and not from the film or electrode."]}]}